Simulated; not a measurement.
{"formula": "LiSrBS3", "space_group": "Pnma", "property": "electric field gradients and quadrupole couplings", "method": {"name": "r²SCAN", "program": "dft", "known_error": "In our tests on 74 crystals, 83 quadrupole couplings of various elements lay typically 10% from the measured ones, and within 25% four times in five, though small ones can be far off."}, "notes": ["The gradients are for atoms at rest. Vzz is the tensor's principal value of largest size. A coupling is the size of eQVzz/h, for the isotope's tabulated quadrupole moment Q (Stone, IAEA, INDC(NDS)-0833, 2021). A site's number counts its element's sites in the structure's order.", "The remaining notes are on the crystal's structure and ground state.", "The gap in r²SCAN is typically 20 to 30% too narrow, by our tests."], "caution": "Some of these results are doubtful; see the notes after them.", "structure": {"cell": {"a": 7.554, "b": 9.118, "c": 7.071}, "sites": [["Li", "4a", 0, 0, 0], ["Sr", "4c", 0.1422, 0.25, 0.4725], ["B", "4c", 0.2135, 0.25, 0.0385], ["S", "4c", 0.023, 0.25, 0.878], ["S", "8d", 0.1969, 0.5793, 0.6321]], "relaxed_in": "r²SCAN", "starting_structure": "a measured one from the Crystallography Open Database"}, "values": {"sites": {"Li": {"Vzz_1e21_V_per_m2": 0.175, "asymmetry": 0.67, "isotope": "7Li", "quadrupole_coupling_size_MHz": 0.17, "highest_NQR_line_MHz": 0.091}, "Sr": {"Vzz_1e21_V_per_m2": -1.24, "asymmetry": 0.28, "isotope": "87Sr", "quadrupole_coupling_size_MHz": 9.16, "highest_NQR_line_MHz": 1.52}, "B": {"Vzz_1e21_V_per_m2": 2.34, "asymmetry": 0.04, "Vzz_axis": "at 88° to its shortest bond (to S)", "isotope": "11B", "quadrupole_coupling_size_MHz": 2.29, "highest_NQR_line_MHz": 1.15}, "S1": {"Vzz_1e21_V_per_m2": 9.56, "asymmetry": 0.88, "isotope": "33S", "quadrupole_coupling_size_MHz": 16.0, "highest_NQR_line_MHz": 9.0}, "S2": {"Vzz_1e21_V_per_m2": -8.42, "asymmetry": 0.95, "isotope": "33S", "quadrupole_coupling_size_MHz": 14.1, "highest_NQR_line_MHz": 8.07}}}, "ground_state": {"method": "r²SCAN", "program": "dft", "energy_above_hull_meV_per_atom": 0, "magnetic_order": "none"}, "notes_on_the_results": {"notes": ["Among the atoms of B, Vzz lies along 2 different directions.", "By Löwdin's projections, B's p orbital along the axis of Vzz holds 0.65 electrons, and the two across it 0.84 each on average. These counts move charge from anions to cations, so they compare only between sites with like neighbours, and to about 0.03 electron. In our tests an imbalance of under 0.2 electron followed the gradient poorly.", "Where the asymmetry is near 1, Vzz's sign and axis say little."]}, "run_times": {"this_property": ["r²SCAN single point with electric field gradients (24 atoms, 72 k-points): 27 s on 4 vCPUs (AMD EPYC).", "r²SCAN single point (24 atoms, 72 k-points): 34 s on 4 vCPUs (AMD EPYC).", "Together these used 4.1 vCPU-minutes."]}}